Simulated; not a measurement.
{"material": "amorphous SiO₂/largely crystalline HfO₂ with an oxide layer of 75% Ca and 25% V", "family": "dipole layers between amorphous silica and largely crystalline hafnia", "design": {"dopant": "Ca", "codopant": "V", "share": 25}, "added_cations_1e14_per_cm2": {"Ca": 5.44, "V": 1.81}, "method": "Learned potentials made this structure. NEP89 quenched the two films, and PET-MAD relaxed them, and then, with every mass set to 25 u, melted the middle of the stack at 5000 K, held it at 3200 K for 4.5 ps, cooled it to 1400 K in 9 ps and then to 100 K, and relaxed it. r²SCAN at 500 eV (PAW, Γ point, dipole correction) then relaxed it for up to 12 steps, towards 0.12 eV/Å. Atoms tagged 0 stayed where the potentials put them, and those tagged 2 moved as one body. The undoped stacks' and crystalline oxides' values were calculated beforehand in the DFT code, with the same PAW files. A threshold shift is the vacuum step of a blank, which is the same stack with a layer of HfO₂, less this stack's.", "check_against_measurements": "This method missed its check: for six elements, differences between mean shifts were 0.32 V off, where 0.25 was allowed and predicting no change gives 0.44. That supports a large change's direction, and not its size. The other quantities are unchecked. No measured shift was compared for Ca. No measured shift was compared for V.", "limits": "There is no silicon channel, gate metal or fixed charge, and the layer was put at the interface by hand. The potentials have no explicit long-range electrostatics. PET-MAD's energies favour large dipoles more than r²SCAN's do, so it probably exaggerates differences between layers. The slab's free faces can set its gap. The melt's height is fixed by an assumed volume for each oxide, which the added thickness mostly repeats.", "note": "This is one small glass. Its step scatters from glass to glass by 0.6 to 1.2 V, depending on the layer, so only the mean of many is a prediction. A state's shares are as the DFT code divides it among the atoms, and another division would give other shares.", "zero_of_the_shifts": "The blank only adds HfO₂ to HfO₂, which should shift nothing, yet its vacuum step lies 0.26 ± 0.05 V from that of the stack with no layer, for an unknown cause. So the zero of these shifts is unsure by about that much, and those from the blank were mostly more negative than the measured ones.", "threshold_shift_of_all_cells_V": {"mean": -0.585, "standard_error": 0.078, "cells": 127, "mean_from_the_stack_with_no_layer": -0.326}, "r2SCAN": {"vacuum_step_hafnia_less_silica_eV": 0.178, "slab_gap_eV": 0.728, "highest_filled_state_shares": {"Si": 0.0, "O": 0.96, "Hf": 0.04, "Ca": 0.0, "V": 0.0}, "lowest_empty_state_shares": {"Si": 0.02, "O": 0.28, "Hf": 0.0, "Ca": 0.0, "V": 0.69}, "threshold_shift_V": -2.03, "largest_force_left_eV_per_angstrom": 0.105, "dopants": {"Ca": {"effective_coordination_number": 4.99, "oxygen_bond_angstrom": 2.328, "share_of_its_oxygens_on_Si": 0.2, "share_of_its_oxygens_on_Hf": 0.72}, "V": {"effective_coordination_number": 3.87, "oxygen_bond_angstrom": 1.728, "share_of_its_oxygens_on_Si": 0.44, "share_of_its_oxygens_on_Hf": 0.33}}, "Si_O_Si_bridges": 44, "oxygens_on_one_Si": 8, "O_O_bonds": 0}, "structure_from_the_learned_potentials": {"cell_angstrom": [10.5, 10.5, 29.0], "elements": "Si Si Si O O O O O Si O O O O O O O O O Si O Si O O O Si O O O O O Si O Si O O Si Si O Si Si Si O O O Si O O O Si O O Si O Si Si O O O O O O O O Si O O O Si Si O Si Si Hf O O Hf Hf O Hf O O O O O O Hf O Hf O Hf Hf O O Hf Hf O O O O Hf O O Hf O O O O Hf Hf Hf O Hf O O O O O Hf O O O O O Hf O Hf Hf O Hf O O O Hf O Hf O O O O O Hf O O O O Ca O Ca V O O O O O O O Ca Ca Ca V Ca O O", "tags": "1010001100100101101101001010101101011000111101100110110100011001010110001221222122211212222212121222111211211122111121211121212211112222212111211111111111111111111", "positions_angstrom": [[5.931, 4.511, 10.992], [5.356, 6.507, 5.9], [5.479, 1.595, 9.261], [4.18, 5.397, 5.739], [1.628, 4.806, 5.667], [1.114, 8.47, 7.834], [4.328, 2.318, 10.324], [9.976, 6.362, 16.179], [8.049, 5.33, 6.111], [6.78, 2.412, 8.564], [2.597, 1.999, 12.835], [6.089, 2.103, 6.048], [2.906, 4.525, 7.963], [1.808, 10.06, 12.518], [0.042, 10.028, 6.035], [5.184, 1.604, 12.731], [7.234, 5.43, 11.411], [6.75, 5.894, 5.306], [3.282, 5.497, 9.21], [4.754, 9.454, 12.197], [1.043, 8.726, 6.242], [5.442, 8.182, 9.838], [2.514, 9.02, 5.682], [9.442, 9.755, 8.368], [0.158, 0.997, 9.621], [4.476, 9.098, 7.586], [6.729, 3.01, 10.838], [7.927, 3.803, 6.62], [0.195, 1.137, 13.741], [8.487, 1.21, 6.817], [8.216, 2.243, 11.012], [0.838, 1.641, 10.998], [0.017, 8.71, 8.991], [10.112, 5.779, 11.674], [3.513, 2.834, 6.026], [1.26, 1.102, 12.479], [8.418, 9.895, 12.335], [0.571, 7.324, 5.581], [4.574, 1.642, 6.399], [4.758, 7.742, 8.42], [5.741, 9.362, 10.962], [8.056, 1.012, 12.074], [5.933, 0.271, 10.064], [7.266, 9.078, 11.589], [0.358, 5.767, 6.02], [9.105, 1.577, 9.832], [0.705, 9.943, 9.883], [5.62, 6.753, 7.482], [9.351, 6.058, 8.546], [2.084, 5.394, 10.299], [8.927, 4.883, 9.556], [4.083, 9.208, 6.005], [4.842, 5.082, 9.869], [1.267, 5.986, 11.625], [9.804, 0.37, 7.239], [9.733, 7.382, 9.424], [4.896, 7.964, 5.28], [0.142, 5.61, 7.641], [4.504, 1.344, 8.004], [9.85, 9.339, 11.882], [9.009, 3.447, 11.764], [0.369, 1.413, 7.944], [4.37, 0.25, 5.581], [8.836, 4.959, 11.175], [9.456, 5.36, 5.285], [0.599, 8.173, 13.907], [3.315, 7.041, 8.586], [0.786, 8.744, 12.45], [9.721, 0.284, 14.867], [8.207, 6.273, 7.432], [3.06, 4.377, 6.34], [7.349, 2.369, 7.028], [6.446, 5.713, 18.448], [9.899, 5.252, 23.663], [6.402, 8.059, 23.719], [8.147, 8.379, 19.619], [1.153, 9.21, 23.288], [9.901, 0.002, 23.664], [8.15, 3.959, 23.292], [8.374, 1.943, 18.008], [1.151, 7.74, 21.897], [1.149, 5.216, 21.705], [2.9, 5.252, 23.659], [8.098, 4.411, 17.817], [2.528, 7.088, 15.771], [2.901, 1.376, 22.189], [1.316, 9.884, 18.499], [8.153, 9.209, 23.292], [6.398, 2.809, 23.72], [6.4, 1.373, 22.194], [1.15, 3.96, 23.287], [8.148, 2.488, 21.906], [6.464, 1.775, 20.094], [2.902, 6.626, 22.189], [8.153, 3.071, 19.747], [4.659, 10.465, 21.706], [6.421, 9.318, 19.839], [2.902, 8.062, 23.714], [4.656, 5.216, 21.707], [4.651, 3.96, 23.29], [0.919, 7.321, 18.007], [2.886, 7.388, 20.062], [1.043, 8.276, 19.749], [8.152, 7.739, 21.903], [6.402, 6.858, 20.131], [9.875, 9.424, 20.01], [8.15, 5.213, 21.709], [0.716, 7.798, 15.903], [9.926, 5.798, 18.142], [2.827, 0.721, 18.186], [4.654, 7.74, 21.901], [9.899, 1.374, 22.192], [4.882, 4.206, 12.262], [5.378, 1.015, 15.379], [1.385, 7.63, 11.442], [6.463, 4.251, 19.868], [8.15, 10.464, 21.709], [4.667, 2.7, 16.297], [6.4, 5.25, 23.666], [9.804, 1.651, 20.104], [2.99, 4.226, 19.602], [4.118, 9.724, 18.461], [1.149, 10.465, 21.705], [9.95, 0.365, 18.535], [9.904, 8.062, 23.715], [4.754, 8.232, 19.626], [4.655, 9.21, 23.29], [1.149, 2.489, 21.898], [1.186, 3.309, 19.549], [2.852, 1.704, 20.011], [8.352, 9.746, 18.081], [0.959, 1.916, 18.058], [6.402, 6.624, 22.193], [4.652, 2.49, 21.9], [9.9, 6.625, 22.191], [6.401, 0.0, 23.668], [2.902, 0.002, 23.658], [9.855, 4.207, 19.678], [2.899, 2.812, 23.713], [5.042, 4.304, 17.759], [4.708, 3.195, 19.68], [9.602, 3.737, 15.773], [9.901, 2.812, 23.716], [9.965, 6.899, 20.032], [3.419, 4.001, 15.496], [6.362, 0.341, 18.27], [4.646, 1.871, 18.145], [2.999, 5.846, 17.788], [8.319, 3.108, 16.544], [1.074, 4.553, 17.852], [8.098, 6.926, 18.187], [4.958, 7.022, 18.045], [0.03, 9.905, 15.933], [1.923, 5.361, 12.902], [8.792, 1.382, 15.58], [8.529, 9.982, 13.972], [7.053, 1.562, 14.175], [3.916, 10.466, 14.031], [3.464, 5.795, 14.263], [4.116, 2.576, 12.029], [1.346, 3.123, 16.034], [2.926, 1.431, 16.275], [6.809, 3.259, 15.703]]}, "structure_after_r2SCAN": {"cell_angstrom": [10.5, 10.5, 29.0], "elements": "Si Si Si O O O O O Si O O O O O O O O O Si O Si O O O Si O O O O O Si O Si O O Si Si O Si Si Si O O O Si O O O Si O O Si O Si Si O O O O O O O O Si O O O Si Si O Si Si Hf O O Hf Hf O Hf O O O O O O Hf O Hf O Hf Hf O O Hf Hf O O O O Hf O O Hf O O O O Hf Hf Hf O Hf O O O O O Hf O O O O O Hf O Hf Hf O Hf O O O Hf O Hf O O O O O Hf O O O O Ca O Ca V O O O O O O O Ca Ca Ca V Ca O O", "tags": "1010001100100101101101001010101101011000111101100110110100011001010110001221222122211212222212121222111211211122111121211121212211112222212111211111111111111111111", "positions_angstrom": [[5.983, 4.572, 10.944], [5.356, 6.507, 5.9], [5.482, 1.58, 9.261], [4.18, 5.397, 5.739], [1.628, 4.806, 5.667], [1.114, 8.47, 7.834], [4.377, 2.338, 10.333], [10.31, 6.596, 15.876], [8.049, 5.33, 6.111], [6.78, 2.412, 8.564], [2.626, 2.176, 12.743], [6.089, 2.103, 6.048], [2.906, 4.525, 7.963], [1.852, 10.182, 12.278], [0.042, 10.028, 6.035], [5.2, 1.673, 12.795], [7.277, 5.493, 11.383], [6.75, 5.894, 5.306], [3.292, 5.502, 9.206], [4.76, 9.478, 12.243], [1.043, 8.726, 6.242], [5.417, 8.185, 9.85], [2.514, 9.02, 5.682], [9.442, 9.755, 8.368], [0.209, 1.049, 9.581], [4.476, 9.098, 7.586], [6.766, 3.078, 10.805], [7.927, 3.803, 6.62], [0.217, 1.278, 13.466], [8.487, 1.21, 6.817], [8.247, 2.3, 10.96], [0.986, 1.779, 10.821], [0.017, 8.71, 8.991], [10.158, 5.815, 11.663], [3.513, 2.834, 6.026], [1.353, 1.22, 12.31], [8.424, 9.941, 12.258], [0.571, 7.324, 5.581], [4.574, 1.642, 6.399], [4.758, 7.742, 8.42], [5.72, 9.368, 10.991], [8.009, 1.032, 11.941], [5.912, 0.254, 10.052], [7.249, 9.082, 11.598], [0.358, 5.767, 6.02], [9.166, 1.644, 9.807], [0.738, 9.986, 9.822], [5.62, 6.753, 7.482], [9.351, 6.058, 8.546], [2.097, 5.399, 10.286], [8.957, 4.882, 9.56], [4.083, 9.208, 6.005], [4.873, 5.12, 9.824], [1.297, 6.108, 11.569], [9.804, 0.37, 7.239], [9.701, 7.393, 9.399], [4.896, 7.964, 5.28], [0.142, 5.61, 7.641], [4.504, 1.344, 8.004], [9.822, 9.414, 11.697], [9.019, 3.48, 11.773], [0.369, 1.413, 7.944], [4.37, 0.25, 5.581], [8.877, 4.998, 11.183], [9.456, 5.36, 5.285], [0.65, 8.303, 13.641], [3.315, 7.041, 8.586], [0.816, 8.892, 12.199], [9.847, 0.471, 14.676], [8.207, 6.273, 7.432], [3.06, 4.377, 6.34], [7.349, 2.369, 7.028], [6.74, 6.134, 18.096], [10.184, 5.65, 23.328], [6.688, 8.457, 23.383], [8.422, 8.79, 19.29], [1.438, 9.608, 22.952], [10.186, 0.4, 23.329], [8.435, 4.358, 22.956], [8.65, 2.369, 17.714], [1.436, 8.138, 21.561], [1.435, 5.614, 21.37], [3.185, 5.65, 23.323], [8.387, 4.824, 17.395], [2.859, 7.568, 15.441], [3.186, 1.775, 21.853], [1.602, 10.269, 18.205], [8.438, 9.607, 22.956], [6.683, 3.208, 23.384], [6.685, 1.771, 21.858], [1.436, 4.358, 22.951], [8.434, 2.887, 21.57], [6.738, 2.189, 19.754], [3.187, 7.024, 21.853], [8.42, 3.466, 19.465], [4.945, 10.864, 21.371], [6.696, 9.742, 19.454], [3.187, 8.46, 23.379], [4.942, 5.615, 21.372], [4.937, 4.358, 22.954], [1.194, 7.688, 17.697], [3.172, 7.774, 19.707], [1.314, 8.667, 19.44], [8.437, 8.137, 21.567], [6.689, 7.272, 19.784], [10.151, 9.825, 19.688], [8.435, 5.611, 21.373], [0.98, 8.088, 15.616], [10.209, 6.158, 17.853], [3.097, 1.107, 17.877], [4.939, 8.139, 21.565], [10.184, 1.772, 21.856], [4.94, 4.282, 12.21], [5.744, 1.214, 15.428], [1.343, 7.729, 11.181], [6.76, 4.677, 19.513], [8.436, 10.862, 21.374], [4.989, 3.099, 16.035], [6.686, 5.648, 23.33], [10.119, 2.06, 19.773], [3.271, 4.608, 19.307], [4.38, 10.1, 18.094], [1.435, 10.864, 21.369], [10.241, 0.752, 18.223], [10.189, 8.46, 23.379], [5.045, 8.643, 19.294], [4.94, 9.608, 22.954], [1.434, 2.887, 21.562], [1.463, 3.67, 19.232], [3.093, 2.087, 19.696], [8.645, 10.145, 17.75], [1.245, 2.293, 17.704], [6.688, 7.022, 21.857], [4.937, 2.889, 21.564], [10.186, 7.023, 21.855], [6.687, 0.398, 23.332], [3.188, 0.401, 23.322], [10.123, 4.598, 19.339], [3.184, 3.21, 23.377], [5.327, 4.706, 17.412], [5.0, 3.608, 19.397], [9.856, 3.957, 15.36], [10.187, 3.21, 23.381], [10.242, 7.3, 19.713], [3.727, 4.298, 15.126], [6.625, 0.733, 17.835], [4.87, 2.293, 17.866], [3.263, 6.278, 17.581], [8.58, 3.462, 16.228], [1.377, 4.918, 17.545], [8.399, 7.323, 17.852], [5.254, 7.434, 17.704], [0.28, 10.142, 15.673], [2.025, 5.649, 12.872], [8.974, 1.601, 15.388], [8.632, 10.102, 13.874], [7.242, 1.757, 14.027], [4.128, 10.606, 14.341], [3.74, 6.165, 13.994], [4.182, 2.652, 12.029], [1.624, 3.516, 15.704], [3.22, 1.717, 15.914], [7.039, 3.568, 15.378]]}, "run_times": ["melt and quench of 2 cells with the learned potential PET-MAD, 64 runs (163 atoms): 2,409 to 5,309 s each on 4 vCPUs (AMD EPYC, Intel Xeon).", "r²SCAN relaxation, 127 runs (163 atoms): 123 to 1,104 s each on 16 vCPUs (AMD EPYC, Intel Xeon).", "HSE06 single point, 4 runs (163 atoms): 705 to 958 s each on 16 vCPUs (AMD EPYC, Intel Xeon)."]}